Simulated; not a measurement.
{"formula": "KTlTeSe4", "space_group": "Cm", "property": "relaxed structure and formation energy", "method": {"name": "r²SCAN+rVV10", "program": "our DFT code"}, "notes": ["A learned potential took the relaxation's first steps, and DFT finished it. No distortion of lower symmetry was looked for, except any that an order of spins or orbitals brings, so the crystal may be unstable against one.", "The values with spin–orbit coupling rest on a further run, with no atom moved. All the others leave it out. In our tests on six compounds, our DFT code and VASP differed by 0.01 eV per atom on average in the coupling's effect on the formation energy.", "The hull is built from a list of measured and predicted phases of these elements, in the same method. Most of those were relaxed by a learned potential and then loosely by DFT, which in a few left the potential's cell as it was.", "Without spin–orbit coupling, which lowers free atoms of Tl, Pb, Bi and Po, the cohesive energy is too high.", "A label such as Se1 counts that element's sites, in the structure's order.", "The formation energy is relative to bcc K, hcp Tl, trigonal Te and trigonal Se.", "Our list of phases has no other structure of this formula, so none was compared.", "Without spin–orbit coupling, a narrow gap in r²SCAN+rVV10 of a compound of Sb, Te, Hg or Tl can be too wide as well as too narrow."], "values": {"formation_energy_eV_per_atom": -0.484, "energy_above_hull_meV_per_atom": 1, "cohesive_energy_eV_per_atom": 2.85, "band_gap_eV": 0.81, "gap_is_direct": false, "least_direct_gap_eV": 1.06, "density_g_per_cm3": 5.55, "volume_Å3_per_atom": 29.36, "magnetic_order": "none", "formation_energy_with_spin_orbit_eV_per_atom": -0.462, "band_gap_with_spin_orbit_eV": 0.76, "least_direct_gap_with_spin_orbit_eV": 1.03, "dimensions_of_bonding": 3, "is_polar": true, "nearest_neighbours_Å": {"Se–Se": 2.38, "Te–Se": 2.82, "Tl–Se": 3.28, "K–Se": 3.37}, "neighbours": {"K": "8 Se at 3.37 to 3.48 Å, 1 Te at 3.70 Å and 1 Tl at 3.82 Å [1 more Te at 4.42 Å]", "Tl": "8 Se at 3.28 to 3.55 Å, 1 Te at 3.55 Å and 1 K at 3.82 Å", "Te": "4 Se (2 at 2.82 and 2 at 2.83 Å), 1 Tl at 3.55 Å and 1 K at 3.70 Å", "Se1": "1 Se at 2.38 Å, 1 Te at 2.83 Å (Se–Se–Te 103°), 2 Tl at 3.28 and 3.52 Å and 2 K at 3.45 and 3.48 Å", "Se2": "1 Se at 2.38 Å, 1 Te at 2.82 Å (Se–Se–Te 102°), 2 K at 3.37 and 3.39 Å and 2 Tl at 3.40 and 3.55 Å"}, "lowest_mixture_of_other_formulas": [{"formula": "K2TeSe4", "space_group": "C2/m", "share_of_atoms": 0.5, "formation_energy_eV_per_atom": -0.738, "structure_is_by_analogy": true}, {"formula": "Tl2TeSe3", "space_group": "P-1", "share_of_atoms": 0.429, "formation_energy_eV_per_atom": -0.27, "structure_is_by_analogy": true}, {"formula": "Se", "share_of_atoms": 0.071}], "energy_above_that_mixture_meV_per_atom": 1}, "structure": {"cell": {"a": 10.56, "b": 8.381, "c": 5.172, "beta": 116.09}, "sites": [["K", "2a", 0, 0, 0], ["Tl", "2a", 0.3572, 0, 0.6636], ["Te", "2a", 0.6732, 0, 0.3159], ["Se", "4b", 0.0794, 0.2597, 0.5747], ["Se", "4b", 0.2603, 0.2548, 0.0566]], "relaxed_in": "r²SCAN+rVV10", "before_relaxation": {"source": "a guess, made by putting other elements into another crystal's structure, and relaxing or resizing it with learned potentials", "space_group": "Cm", "cell": {"a": 10.604, "b": 8.542, "c": 5.221, "beta": 116.15}, "sites": [["K", "2a", 0, 0, 0], ["Tl", "2a", 0.3574, 0, 0.6723], ["Te", "2a", 0.672, 0, 0.3243], ["Se", "4b", 0.077, 0.2634, 0.5832], ["Se", "4b", 0.2579, 0.2605, 0.0607]]}}, "notes_on_the_results": {"notes": ["Through its 8 Se, Tl shares edges with 2 Tl and 3 Te, and corners with 4 Tl and 2 Te. Through its 4 Se, Te shares edges with 3 Tl, and corners with 2 Tl. That count leaves out K.", "The relaxed crystal is itself among the listed phases, one built by analogy with a form of RbKTeSe₄.", "No moments survive from a start with parallel spins.", "The band gap is indirect, from Γ to a point near k = (0, 0.53, 0.5). The least direct gap lies at a point near k = (0.45, 0, 0.28). Here k is in the reciprocal axes of the conventional cell."], "on_the_method": {"known_error": "On compounds with a large volume per atom in our tests, it missed measured formation enthalpies by 0.06 eV per atom and volumes by 1.7% on average. Its competing phases and elements may have used any of our builds. Put on one zero, their energies agreed within 0.13 meV per atom in nine of ten, but about one magnetic run in fifty ended in another state."}}, "run_times": {"relaxation_and_ground_state": ["The learned potential PET-MAD, first guess at the structure, which DFT may not use (7 atoms): 11 s on 4 vCPUs (AMD EPYC).", "Our DFT code, r²SCAN+rVV10 single point, 3 runs (7 atoms): from 14 s (45 k-points, spin-polarised) to 20 s (180 k-points) on 4 vCPUs, summing to 49 s.", "Our DFT code, r²SCAN+rVV10 relaxation (7 atoms, 45 k-points, 7 steps): 21 s on 4 vCPUs (Intel Xeon).", "Our DFT code, r²SCAN+rVV10 single point with band energies, 2 runs (7 atoms, 120 k-points): 9 s (bands at 85 k-points) and 17 s (bands at 190 k-points) on 16 vCPUs.", "Our DFT code, r²SCAN+rVV10 single point with band energies (7 atoms, 120 k-points, bands at 51 k-points): 17 s on 4 vCPUs (AMD EPYC).", "Our DFT code, r²SCAN+rVV10+SOC single point with band energies (7 atoms, 75 k-points, bands at 13 k-points): 10 s on 16 vCPUs (AMD EPYC).", "Together these used 16 vCPU-minutes."]}}